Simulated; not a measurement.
{"subject": "A step of wet etching: the Si–Si bond of SiH₃–SiH₃, attacked in water by HF, with 3 further water molecules", "context": "The cluster is a free molecule that stands for one site of silicon, with no lattice to hold it. The etchant is met in dilute HF. Clusters and etchants are crossed systematically, so this needn't be a workable etch, and one step's rate isn't a film's etch rate.", "cluster_smiles": "[SiH3:1][SiH3:2]", "etchant_smiles": "[FH:3]", "numbered_atoms": "1 is the centre, 2 leaves it, and 3 or an atom like it attacks. Protons on N, O, S and halogens are free to move, so the names are of the starting forms.", "total_charge": 0, "method": {"search": "A learned potential (OrbMol-v2), with a correction for the solvent that we fitted to DFT, searched at random for the complexes, intermediates and saddles, with protons passing directly or by way of the other molecules. It kept only paths on which the named etchant breaks the named bond, though a water may bind the centre too, and which leave the cluster's other bonds whole. So an attack by another of the molecules, on another bond or on a capping group may be faster. Most of that search ran on a quicker network that we taught to copy the potential, which then refined the lowest. All structures are closed shells, so no path by way of radicals, or of the solid's own electrons and holes, was searched.", "structures_and_vibrations": "B3LYP-D4 in PySCF, in a C-PCM continuum of water with SMD's radii (but at least 2 Å for metals), then converged the lowest candidates, followed each saddle downhill to both its ends by relaxations in short steps, and gave the vibrations, by differences of its forces. Its basis is def2-SVP on H to F, and def2-TZVP on heavier atoms without the main groups' f functions, with diffuse functions on N, chalcogens and halogens. Every structure, vibration and energy here is from DFT or beyond. ", "energies": "Final energies are single points by PySCF, in the def2-TZVPD basis with density fitting, in SMD's continuum of water at 25 °C, with SMD18's radii for Br and I and at least 2 Å for each metal. Elements past Kr have def2's scalar-relativistic core potentials, and there is no other relativity, no spin–orbit coupling and no counterpoise correction. The second continuum is C-PCM, with 1.2 times the van der Waals radii (1.32 Å for H, and at least 2.4 Å for metals) and no surface tensions. The values in a vacuum are on the same structures. There most ions with two or more negative charges don't bind their last electrons, which only the basis holds in. CCSD(T) is a composite estimate of its basis limit in a vacuum, with ωB97M-V's solvation energy added: Hartree–Fock in quadruple zeta, MP2's correlation extrapolated from triple and quadruple zeta (both by PySCF), and Psi4's DLPNO-CCSD(T) less its local MP2 in triple zeta, with its normal cut-offs, but for a tight one on pairs and looser ones on triples. The bases are jun-cc-pV(n+d)Z for H, B to F and Al to Cl, cc-pwCVnZ for the d block, and aug-cc-pwCVnZ less its highest diffuse shell for the heavier p block, with core potentials from Cu on. The d block's outer cores and the heavier p block's d shells are correlated, and other cores are frozen. On 14 small reactions of ours, the local approximation was 0.014 eV (0.6% of their mean size) from canonical CCSD(T) on average, and at most 0.04 eV (3%), and bound every complex a little too weakly.", "charges_and_bond_orders": "Charges, Wiberg's bond orders (both in intrinsic atomic orbitals) and frontier levels are ωB97M-V's in SMD. Atoms are numbered by their lines in that point's own structure, and angles are in degrees.", "free_energies": "A free energy adds to each method's energy the zero-point and thermal terms of a rigid rotor and harmonic oscillator, with Grimme's free-rotor entropy for soft modes, at 1 mol/L. Each state is the lowest arrangement that was found for it, with no symmetry number or entropy of conformers, so values are for one bond. Changes of conformer and of hydrogen bonds, the moves of protons away from an intermediate's centre or within the reactants' and products' complexes, and a metal's uptake of water are all taken to be fast.", "barriers_and_rates": "The barrier is the largest rise in free energy along the path, from the separate reactants, their complex, or any intermediate that is reached before that rise's top. B3LYP-D4, with estimated thermal terms, judges which minima off the path are so reached. But where such a minimum seemed deep enough to raise the barrier, and its way in lay within about 30 kJ/mol of that top, ωB97M-V at 25 °C settles it for all methods. Every method's barrier is along the path that is lowest by ωB97M-V, which needn't be its own lowest. Rates are Eyring's, with no tunnelling or recrossing. The continuum is that of pure water at 25 °C at every temperature, which is a rough stand-in for a hot or concentrated bath, and its own entropy is counted in the energy. Bringing molecules together costs a gas's entropy here, so a barrier from the separate reactants probably grows too fast with temperature, by roughly 15 kJ/mol in 100 K, and these rates give no reliable activation energy."}, "known_errors": "These calculations missed their check against measurements, in every method. On 31 measured rates of molecules in water, ωB97M-V's barriers are 13 kJ/mol (17%) off on average, which is over a hundredfold in rate. It orders 49 of 53 clearly different pairs of molecules' rates rightly, but its differences are about as far off as the measured ones are large. Against 19 etch rates of Si, Ge and their compounds, each taken as one site's barrier, it's 27 kJ/mol (30%) off, and orders only 16 of 21 clear pairs rightly, so it doesn't predict selectivities. Its 22 activation energies are 30 kJ/mol (51%) too low on average. No molecule tested an oxidation, fluoride's attack on Si, or any bond of Si or Ge but Si–O, and nothing tested HfO₂, ZrO₂, a low-k film or any III–V compound but AlN. For Si–Si and Si–H bonds, ωB97M-V's barriers are 4 kJ/mol (5%) off on average against five etch rates of silicon, in baths with no oxidant. In our own tests, three new searches in place of the one, with an earlier and less thorough way of following them up, moved 102 barriers by 4 kJ/mol (6%) on average, 13 of them by over 10, and by at most 26. Converging and vibrating the structures again in a triple-zeta basis on every atom moved 21 smaller cases' barriers by 1.2 kJ/mol (1.4%) on average, and by at most 4. The forces leave out the grid's response. Adding it, on a finer grid, moved 34 structures' free energies by 0.3 kJ/mol on average (0.4% of a typical barrier), and by at most 3.", "separate_reactants": {"about": "The zero of every level is the cluster alone at 1 mol/L, and the etchant together with its waters at 1 mol/L, each in the continuum.", "cluster": {"centre": "Si1", "centre's_charge": 0.39, "centre's_neighbours": [{"atoms": "Si1–Si2", "group": "SiH₃, which leaves", "length_ang": 2.348, "bond_order": 1.01, "charge": 0.39}, {"atoms": "Si1–H3", "group": "H", "length_ang": 1.487, "bond_order": 0.96, "charge": -0.13, "angle_from_the_leaving_atom": 110}, {"atoms": "Si1–H4", "group": "H", "length_ang": 1.487, "bond_order": 0.96, "charge": -0.13, "angle_from_the_leaving_atom": 110}, {"atoms": "Si1–H5", "group": "H", "length_ang": 1.487, "bond_order": 0.96, "charge": -0.13, "angle_from_the_leaving_atom": 110}], "highest_filled_eV": -10.248, "lowest_empty_eV": 1.155}, "etchant_with_its_waters": {"molecules": "HF + 3 H₂O", "highest_filled_eV": -11.694}}, "mechanism": "associative: the centre takes a new group, and the bond breaks afterwards", "lowest_path_found": [{"point": "the reactants' complex", "molecules": "Si₂H₆ + HF + 3 H₂O", "free_energy_at_25_C_kJ_per_mol": {"ωB97M-V": 28.9, "PBE0-D3(BJ)": 28.3, "r²SCAN-D4": 28.3, "LC-ωPBE-D3(BJ)": 28.4, "CCSD(T)": 30.6, "ωB97M-V in C-PCM": 33.3}, "energy_without_thermal_terms_by_ωB97M-V_kJ_per_mol": -13.1, "centre": "Si1", "centre's_charge": 0.38, "centre's_neighbours": [{"atoms": "Si1–Si2", "group": "SiH₃, which leaves", "length_ang": 2.349, "bond_order": 1.01, "charge": 0.39}, {"atoms": "Si1–H7", "group": "H", "length_ang": 1.488, "bond_order": 0.96, "charge": -0.13, "angle_from_the_leaving_atom": 110}, {"atoms": "Si1–H8", "group": "H", "length_ang": 1.487, "bond_order": 0.96, "charge": -0.13, "angle_from_the_leaving_atom": 110}, {"atoms": "Si1–H9", "group": "H", "length_ang": 1.484, "bond_order": 0.96, "charge": -0.13, "angle_from_the_leaving_atom": 111}]}, {"point": "saddle 1", "what": "Between the two ends of its descents, Si1–F3 forms, H13 moves from F3 to O5 and H16 moves from O5 to O4.", "unstable_mode_per_cm": "203i", "that_mode_mostly_changes": ["O5–H16", "O4–H16"], "free_energy_at_25_C_kJ_per_mol": {"ωB97M-V": 84.7, "PBE0-D3(BJ)": 83.4, "r²SCAN-D4": 77.9, "LC-ωPBE-D3(BJ)": 85.0, "CCSD(T)": 99.7, "ωB97M-V in C-PCM": 94.8}, "energy_without_thermal_terms_by_ωB97M-V_kJ_per_mol": 38.2, "note": "By ωB97M-V, with the thermal terms, it lies under a neighbouring minimum, and so is no barrier from that side.", "centre": "Si1", "centre's_charge": 0.51, "centre's_neighbours": [{"atoms": "Si1–Si2", "group": "SiH₃, which leaves", "length_ang": 2.342, "bond_order": 0.99, "charge": 0.37}, {"atoms": "Si1–F3", "group": "F", "length_ang": 1.985, "bond_order": 0.24, "charge": -0.69, "hydrogen_bonds_accepted": 1, "angle_from_the_leaving_atom": 91}, {"atoms": "Si1–H7", "group": "H", "length_ang": 1.489, "bond_order": 0.92, "charge": -0.17, "angle_from_the_leaving_atom": 119}, {"atoms": "Si1–H8", "group": "H", "length_ang": 1.565, "bond_order": 0.78, "charge": -0.28, "angle_from_the_leaving_atom": 93}, {"atoms": "Si1–H9", "group": "H", "length_ang": 1.489, "bond_order": 0.92, "charge": -0.17, "angle_from_the_leaving_atom": 119}], "other_changing_bonds": [{"atoms": "F3–H13", "length_ang": 1.521, "bond_order": 0.16}, {"atoms": "O4–H16", "length_ang": 1.136, "bond_order": 0.49}, {"atoms": "O5–H16", "length_ang": 1.298, "bond_order": 0.34}]}, {"point": "intermediate 1", "what": "an adduct", "molecules": "Si₂H₆F⁻ + H₃O⁺ + 2 H₂O", "free_energy_at_25_C_kJ_per_mol": {"ωB97M-V": 85.7, "PBE0-D3(BJ)": 84.8, "r²SCAN-D4": 79.6, "LC-ωPBE-D3(BJ)": 87.1, "CCSD(T)": 100.0, "ωB97M-V in C-PCM": 96.9}, "energy_without_thermal_terms_by_ωB97M-V_kJ_per_mol": 36.2, "centre": "Si1", "centre's_charge": 0.53, "centre's_neighbours": [{"atoms": "Si1–Si2", "group": "SiH₃, which leaves", "length_ang": 2.343, "bond_order": 0.98, "charge": 0.36}, {"atoms": "Si1–F3", "group": "F", "length_ang": 1.923, "bond_order": 0.27, "charge": -0.69, "hydrogen_bonds_accepted": 1, "angle_from_the_leaving_atom": 93}, {"atoms": "Si1–H7", "group": "H", "length_ang": 1.492, "bond_order": 0.92, "charge": -0.18, "angle_from_the_leaving_atom": 120}, {"atoms": "Si1–H8", "group": "H", "length_ang": 1.578, "bond_order": 0.75, "charge": -0.29, "angle_from_the_leaving_atom": 92}, {"atoms": "Si1–H9", "group": "H", "length_ang": 1.491, "bond_order": 0.92, "charge": -0.18, "angle_from_the_leaving_atom": 120}], "imaginary_modes_counted_as_real_per_cm": ["15i"]}, {"point": "saddle 2", "what": "Between the two ends of its descents, Si1–Si2 breaks, H13 moves from O4 to Si2 and H19 moves from O6 to O4.", "unstable_mode_per_cm": "480i", "that_mode_mostly_changes": ["O6–H19", "O4–H19"], "free_energy_at_25_C_kJ_per_mol": {"ωB97M-V": 108.3, "PBE0-D3(BJ)": 107.5, "r²SCAN-D4": 104.2, "LC-ωPBE-D3(BJ)": 120.4, "CCSD(T)": 124.0, "ωB97M-V in C-PCM": 120.0}, "energy_without_thermal_terms_by_ωB97M-V_kJ_per_mol": 69.1, "centre": "Si1", "centre's_charge": 0.98, "centre's_neighbours": [{"atoms": "Si1–Si2", "group": "SiH₃, which leaves", "length_ang": 3.097, "bond_order": 0.28, "charge": -0.15}, {"atoms": "Si1–F3", "group": "F", "length_ang": 1.667, "bond_order": 0.53, "charge": -0.63, "hydrogen_bonds_accepted": 0, "angle_from_the_leaving_atom": 168}, {"atoms": "Si1–H7", "group": "H", "length_ang": 1.476, "bond_order": 0.9, "charge": -0.17, "angle_from_the_leaving_atom": 66}, {"atoms": "Si1–H8", "group": "H", "length_ang": 1.474, "bond_order": 0.92, "charge": -0.17, "angle_from_the_leaving_atom": 84}, {"atoms": "Si1–H9", "group": "H", "length_ang": 1.472, "bond_order": 0.91, "charge": -0.18, "angle_from_the_leaving_atom": 85}], "other_changing_bonds": [{"atoms": "Si2–H13", "length_ang": 2.22, "bond_order": 0.18}, {"atoms": "O4–H13", "length_ang": 1.031, "bond_order": 0.66}, {"atoms": "O4–H19", "length_ang": 1.181, "bond_order": 0.45}, {"atoms": "O6–H19", "length_ang": 1.241, "bond_order": 0.39}]}, {"point": "the products' complex", "molecules": "SiH₅OF + SiH₄ + 2 H₂O", "free_energy_at_25_C_kJ_per_mol": {"ωB97M-V": -65.5, "PBE0-D3(BJ)": -38.1, "r²SCAN-D4": -47.8, "LC-ωPBE-D3(BJ)": -50.8, "CCSD(T)": -58.0, "ωB97M-V in C-PCM": -61.9}, "energy_without_thermal_terms_by_ωB97M-V_kJ_per_mol": -104.4, "centre": "Si1", "centre's_charge": 1.06, "centre's_neighbours": [{"atoms": "Si1–Si2", "group": "SiH₄, which leaves", "length_ang": 4.093, "bond_order": 0, "charge": 0.57}, {"atoms": "Si1–F3", "group": "F", "length_ang": 1.682, "bond_order": 0.52, "charge": -0.65, "hydrogen_bonds_accepted": 0}, {"atoms": "Si1–O6", "group": "OH₂", "length_ang": 2.255, "bond_order": 0.24, "charge": -0.75, "hydrogen_bonds_accepted": 0}, {"atoms": "Si1–H7", "group": "H", "length_ang": 1.475, "bond_order": 0.92, "charge": -0.18}, {"atoms": "Si1–H8", "group": "H", "length_ang": 1.476, "bond_order": 0.91, "charge": -0.19}, {"atoms": "Si1–H9", "group": "H", "length_ang": 1.475, "bond_order": 0.91, "charge": -0.19}], "imaginary_modes_counted_as_real_per_cm": ["12i"]}], "barrier": {"at_25_C_kJ_per_mol": {"ωB97M-V": 108.3, "PBE0-D3(BJ)": 107.5, "r²SCAN-D4": 104.2, "LC-ωPBE-D3(BJ)": 120.4, "CCSD(T)": 124.0, "ωB97M-V in C-PCM": 120.0}, "range_over_the_methods_kJ_per_mol": 19.8, "that_range_as_percent_of_ωB97M-V's_barrier": 18, "by_ωB97M-V_it_runs": "from the separate reactants to saddle 2", "its_parts_by_ωB97M-V_kJ_per_mol": {"energy_in_a_vacuum": 123.8, "the_continuum": -54.7, "zero_point_energy": -3.5, "thermal_enthalpy": 1.2, "minus_T_times_entropy": 41.4}, "the_same_rise_by_the_structures'_B3LYP-D4_kJ_per_mol": 126.8}, "rates": [{"celsius": 25, "barrier_by_ωB97M-V_kJ_per_mol": 108.3, "log10_of_the_rate_per_second_with_1_mol_per_L_of_etchant": {"ωB97M-V": -6.2, "PBE0-D3(BJ)": -6.0, "r²SCAN-D4": -5.5, "LC-ωPBE-D3(BJ)": -8.3, "CCSD(T)": -8.9, "ωB97M-V in C-PCM": -8.2}, "log10_of_the_dilute_rate_constant_from_the_separate_reactants_by_ωB97M-V_L_per_mol_s": -6.2}, {"celsius": 80, "barrier_by_ωB97M-V_kJ_per_mol": 116.7, "log10_of_the_rate_per_second_with_1_mol_per_L_of_etchant": {"ωB97M-V": -4.4, "PBE0-D3(BJ)": -4.3, "r²SCAN-D4": -3.8, "LC-ωPBE-D3(BJ)": -6.2, "CCSD(T)": -6.7, "ωB97M-V in C-PCM": -6.1}}], "another_path": {"mechanism": "direct: no adduct of the new group was found to lie on the path", "points": ["the reactants' complex", {"point": "saddle 3", "what": "Between the two ends of its descents, Si1–F3 forms, Si1–Si2 breaks, H14 moves from O5 to O6, H15 moves from O4 to Si2, H17 moves from F3 to O5 and H19 moves from O6 to O4.", "unstable_mode_per_cm": "152i", "that_mode_mostly_changes": ["Si2–H15", "O6–H19", "Si1–Si2"], "free_energy_at_25_C_kJ_per_mol": {"ωB97M-V": 112.0, "PBE0-D3(BJ)": 113.4, "r²SCAN-D4": 108.0, "LC-ωPBE-D3(BJ)": 124.6, "CCSD(T)": 126.2, "ωB97M-V in C-PCM": 120.7}, "energy_without_thermal_terms_by_ωB97M-V_kJ_per_mol": 70.3, "centre": "Si1", "centre's_charge": 0.95, "centre's_neighbours": [{"atoms": "Si1–Si2", "group": "SiH₃, which leaves", "length_ang": 3.052, "bond_order": 0.28, "charge": -0.09}, {"atoms": "Si1–F3", "group": "F", "length_ang": 1.68, "bond_order": 0.51, "charge": -0.61, "hydrogen_bonds_accepted": 1, "angle_from_the_leaving_atom": 170}, {"atoms": "Si1–H7", "group": "H", "length_ang": 1.475, "bond_order": 0.91, "charge": -0.15, "angle_from_the_leaving_atom": 68}, {"atoms": "Si1–H8", "group": "H", "length_ang": 1.472, "bond_order": 0.92, "charge": -0.17, "angle_from_the_leaving_atom": 82}, {"atoms": "Si1–H9", "group": "H", "length_ang": 1.473, "bond_order": 0.92, "charge": -0.17, "angle_from_the_leaving_atom": 86}], "other_changing_bonds": [{"atoms": "Si2–H15", "length_ang": 2.107, "bond_order": 0.27}, {"atoms": "O4–H15", "length_ang": 1.077, "bond_order": 0.58}, {"atoms": "O4–H19", "length_ang": 1.066, "bond_order": 0.58}, {"atoms": "O6–H19", "length_ang": 1.431, "bond_order": 0.25}]}, "the products' complex"], "barrier_at_25_C_kJ_per_mol": {"ωB97M-V": 112.0, "PBE0-D3(BJ)": 113.4, "r²SCAN-D4": 108.0, "LC-ωPBE-D3(BJ)": 124.6, "CCSD(T)": 126.2, "ωB97M-V in C-PCM": 120.7}}, "net_reaction": {"about": "That bond's reaction with the neutral reagent, between separate molecules in the continuum with no explicit water, each at 1 mol/L but for water, which is pure. Against eight measured equilibria, ωB97M-V's net reactions are 28 kJ/mol (109%) too favourable for the four in which HF replaces a borate's OH, and 6 (47%) off on average for the rest. Against the NBS tables (Wagman et al., J. Phys. Chem. Ref. Data 11, Suppl. 2, 1982), ωB97M-V in SMD hydrates a lone HF 14 kJ/mol (43%) too weakly, and a water 4 kJ/mol (16%) too strongly, which by itself makes the side with HF too high.", "smiles": "F + [SiH3][SiH3] >> F[SiH3] + [SiH4]", "free_energy_at_25_C_kJ_per_mol": {"ωB97M-V": -116.2, "PBE0-D3(BJ)": -93.1, "r²SCAN-D4": -108.8, "LC-ωPBE-D3(BJ)": -101.3, "CCSD(T)": -111.1, "ωB97M-V in C-PCM": -117.5}, "energy_without_thermal_terms_by_ωB97M-V_kJ_per_mol": -111.5}, "other_saddles_or_held_points": {"about": "These are the structures' own B3LYP-D4 energies, with no thermal terms, above the reactants' complex. None is on the paths above.", "list": [{"between": ["intermediate 1", "an intermediate with the bond broken and a new group on the centre"], "is_a_saddle": false, "energy_kJ_per_mol": 102.6, "changing_bonds_ang": ["Si–Si 3.82"]}]}, "starts_in_the_search": 8984, "series": ["Si–SiH₃, with H or SiH₃ on the centre, in which what changes is the number of SiH₃ groups on the centre", "Si–SiH₃, with H or OH on the centre, in which what changes is the number of OH groups on the centre", "Si–SiH₃, with H or F on the centre, in which what changes is the number of F groups on the centre", "MH₃–M′H₃, in which what changes is the elements M and M′", "Si–SiH₃, with H or NH₂ on the centre, in which what changes is the number of NH₂ groups on the centre", "SiH₃–SiH₃ with each etchant"], "structures_ang": {"the separate cluster": ["Si 0.959 0.636 -0.232", "Si -0.959 -0.636 0.233", "H 0.786 1.385 -1.506", "H 1.211 1.614 0.860", "H 2.148 -0.247 -0.360", "H -1.225 -1.594 -0.873", "H -0.777 -1.407 1.492", "H -2.143 0.249 0.387"], "the reactants' complex": ["Si -2.038 -0.504 -0.068", "Si -1.928 1.116 1.628", "F 1.328 -0.792 -2.581", "O 1.679 0.084 1.094", "O 1.909 -1.999 -0.568", "O 1.100 1.587 -1.138", "H -3.278 -1.311 0.091", "H -2.071 0.145 -1.405", "H -0.873 -1.421 -0.013", "H -0.878 2.126 1.342", "H -3.234 1.820 1.738", "H -1.631 0.477 2.938", "H 2.511 0.397 1.479", "H 1.222 -2.647 -0.342", "H 1.463 0.729 0.376", "H 0.217 1.983 -1.191", "H 1.854 -1.293 0.138", "H 1.562 -1.338 -1.748", "H 1.085 0.839 -1.769"], "saddle 1": ["Si -0.990 -0.293 0.316", "Si -3.281 -0.425 0.783", "F -1.260 1.343 -0.775", "O 2.779 0.712 -0.349", "O 1.067 1.875 -1.627", "O 2.130 -1.552 0.761", "H -0.126 0.594 1.144", "H -0.654 -1.574 1.152", "H -0.469 -0.864 -0.956", "H -3.819 -1.734 0.311", "H -4.134 0.641 0.187", "H -3.501 -0.389 2.259", "H 0.120 1.685 -1.318", "H 3.055 1.296 0.379", "H 2.482 -0.169 0.070", "H 1.955 1.227 -0.936", "H 1.114 1.600 -2.558", "H 2.351 -2.301 0.184", "H 1.181 -1.671 0.973"], "intermediate 1": ["Si -1.007 -0.235 0.267", "Si -3.278 -0.473 0.792", "F -1.323 1.329 -0.806", "O 2.807 0.613 -0.404", "O 1.074 1.938 -1.587", "O 2.064 -1.512 0.815", "H -0.146 0.657 1.096", "H -0.631 -1.506 1.125", "H -0.473 -0.842 -0.986", "H -3.761 -1.814 0.352", "H -4.202 0.537 0.203", "H -3.466 -0.425 2.272", "H 0.128 1.738 -1.327", "H 3.204 1.192 0.272", "H 2.463 -0.237 0.074", "H 2.025 1.158 -0.901", "H 1.131 1.774 -2.542", "H 2.293 -2.301 0.297", "H 1.098 -1.591 0.986"], "saddle 2": ["Si 1.396 0.675 1.721", "Si -1.055 1.721 0.143", "F 2.860 0.430 2.479", "O -1.293 -1.422 0.854", "O 0.856 -0.244 -2.314", "O -0.092 -2.346 -1.033", "H 1.590 2.000 1.099", "H 0.447 0.629 2.848", "H 1.340 -0.463 0.789", "H -1.007 3.093 0.778", "H -2.478 1.740 -0.389", "H -0.330 2.030 -1.162", "H -1.141 -0.404 0.781", "H -2.252 -1.560 0.767", "H -0.685 -2.816 -1.643", "H 0.488 0.557 -1.892", "H 1.817 -0.161 -2.204", "H 0.282 -1.560 -1.544", "H -0.743 -1.898 -0.076"], "the products' complex": ["Si -1.038 1.795 -0.610", "Si -0.841 -2.243 -1.248", "F -1.475 1.772 -2.235", "O 2.449 -0.631 -0.042", "O 0.810 -0.439 2.162", "O -0.534 1.812 1.587", "H -1.567 3.124 -0.246", "H 0.425 1.666 -0.762", "H -1.778 0.604 -0.155", "H -2.248 -2.020 -1.663", "H 0.015 -1.167 -1.801", "H -0.753 -2.239 0.232", "H 2.011 -0.115 -0.738", "H 3.297 -0.181 0.100", "H 1.412 -0.548 1.385", "H 0.029 2.557 1.853", "H 0.192 -1.184 2.102", "H -0.029 0.990 1.846", "H -0.378 -3.555 -1.765"], "saddle 3": ["Si -1.428 -0.359 0.353", "Si 0.315 -0.267 2.857", "F -2.609 -0.425 -0.839", "O 2.021 0.095 0.230", "O -0.953 0.108 -3.149", "O 1.222 1.134 -1.892", "H -2.188 -0.715 1.566", "H -1.002 1.047 0.245", "H -0.482 -1.375 -0.139", "H -0.130 -1.585 3.448", "H 1.583 -0.028 3.654", "H -0.622 0.696 3.546", "H 2.366 -0.792 0.017", "H 0.421 0.741 -2.334", "H 1.277 -0.034 0.997", "H 1.010 2.070 -1.749", "H -1.689 -0.111 -2.549", "H -0.744 -0.727 -3.597", "H 1.633 0.524 -0.665"]}, "run_times": ["search by a learned potential (OrbMol-v2) plus a model of solvation, 2 runs (11 to 19 atoms): 238 to 1,099 s each on 16 vCPUs (AMD EPYC).", "convergence of saddles, with the descents to their ends, by B3LYP-D4 in C-PCM water, in PySCF, 5 runs (19 atoms): 203 to 1,120 s each on 4 vCPUs (AMD EPYC, Intel Xeon).", "relaxation of the lowest candidates by B3LYP-D4 in C-PCM water, in PySCF, 8 runs (2 to 19 atoms): 12 to 350 s each on 4 vCPUs (AMD EPYC).", "vibrations by B3LYP-D4 in C-PCM water, in PySCF, 6 runs (19 atoms): 179 to 249 s each on 16 vCPUs (AMD EPYC, Intel Xeon).", "search by a learned potential (OrbMol-v2) plus a model of solvation, 4 runs (2 to 8 atoms): 11 to 21 s each on 4 vCPUs (AMD EPYC).", "vibrations by B3LYP-D4 in C-PCM water, in PySCF, 5 runs (2 to 11 atoms): 7 to 113 s each on 4 vCPUs (AMD EPYC).", "def2-TZVPD single points in PySCF, in four functionals in SMD water, and in ωB97M-V also in C-PCM and a vacuum, 11 runs (2 to 19 atoms): 11 to 266 s each on 4 vCPUs (AMD EPYC)."]}